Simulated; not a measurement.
{"formula": "Na2W4O13", "space_group": "C2/m", "property": "infrared spectrum", "method": {"name": "r²SCAN, from the harmonic vibrations at Γ and the Born charges", "program": "dft", "known_error": "In our tests of r²SCAN on 200 measured infrared and Raman lines of 41 crystals, half of the frequencies were within 1.6% and nine in ten within 7%, soft ones worst, but no intensity was compared with a measurement."}, "notes": ["By symmetry, the optical modes are 18Ag + 9Bg, seen in Raman spectra alone; and 9Au + 18Bu, seen in infrared spectra alone.", "Only a few kinds of bond are examined in naming a mode's motion, so it may also stretch others.", "The lines are at their harmonic, transverse frequencies, and a negative one is imaginary. Stability away from Γ wasn't calculated. Intensities are areas, averaged over directions and for a mole of the formula as it's written. A relative one has the largest as 100, and is null where symmetry forbids the line. Brackets give the direction of the field that is absorbed. Only the main shares of the kinetic energy are given.", "The values leave out spin–orbit coupling.", "The remaining notes are on the crystal's structure and ground state.", "The gap in r²SCAN is typically 20 to 30% too narrow, by our tests."], "caution": "Some of these results are doubtful; see the notes after them.", "values": {"infrared_active_lines": 27, "strongest_line_cm-1": null, "as_calculated_for_the_unstable_structure": {"strongest_line_cm-1": null, "its_intensity_km_per_mol": null, "total_intensity_km_per_mol": 32385, "highest_polar_longitudinal_frequency_cm-1": 984, "lines": [{"frequency_cm-1": -138, "symmetry": "Au (∥ b)", "relative_intensity": 100, "raman_active": false, "kinetic_energy": "O 73%, W 25%", "motion": "stretches W–O"}, {"frequency_cm-1": -67, "symmetry": "Bg", "relative_intensity": null, "raman_active": true, "kinetic_energy": "W 99%"}, {"frequency_cm-1": -65, "symmetry": "Bg", "relative_intensity": null, "raman_active": true, "kinetic_energy": "W 100%"}, {"frequency_cm-1": -64, "symmetry": "Au (∥ b)", "relative_intensity": 2, "raman_active": false, "kinetic_energy": "W 98%"}, {"frequency_cm-1": 62, "symmetry": "Ag", "relative_intensity": null, "raman_active": true, "kinetic_energy": "W 70%, O 17%"}, {"frequency_cm-1": 73, "symmetry": "Bu (⊥ b)", "relative_intensity": 2, "raman_active": false, "kinetic_energy": "O 64%, W 35%"}, {"frequency_cm-1": 94, "symmetry": "Bu (⊥ b)", "relative_intensity": 2, "raman_active": false, "kinetic_energy": "W 62%, O 27%"}, {"frequency_cm-1": 118, "symmetry": "Ag", "relative_intensity": null, "raman_active": true, "kinetic_energy": "W 78%, O 15%"}, {"frequency_cm-1": 132, "symmetry": "Bg", "relative_intensity": null, "raman_active": true, "kinetic_energy": "Na 87%"}, {"frequency_cm-1": 133, "symmetry": "Bu (⊥ b)", "relative_intensity": 6, "raman_active": false, "kinetic_energy": "Na 86%"}, {"frequency_cm-1": 134, "symmetry": "Ag", "relative_intensity": null, "raman_active": true, "kinetic_energy": "W 55%, O 37%"}, {"frequency_cm-1": 142, "symmetry": "Au (∥ b)", "relative_intensity": 7, "raman_active": false, "kinetic_energy": "Na 89%"}, {"frequency_cm-1": 153, "symmetry": "Ag", "relative_intensity": null, "raman_active": true, "kinetic_energy": "Na 73%, W 16%"}, {"frequency_cm-1": 165, "symmetry": "Bu (⊥ b)", "relative_intensity": 5, "raman_active": false, "kinetic_energy": "O 51%, W 47%"}, {"frequency_cm-1": 167, "symmetry": "Ag", "relative_intensity": null, "raman_active": true, "kinetic_energy": "Na 72%, W 20%"}, {"frequency_cm-1": 187, "symmetry": "Bu (⊥ b)", "relative_intensity": 3, "raman_active": false, "kinetic_energy": "Na 66%, O 23%"}, {"frequency_cm-1": 197, "symmetry": "Bu (⊥ b)", "relative_intensity": 9, "raman_active": false, "kinetic_energy": "O 65%, Na 18%, W 17%"}, {"frequency_cm-1": 200, "symmetry": "Bg", "relative_intensity": null, "raman_active": true, "kinetic_energy": "O 90%"}, {"frequency_cm-1": 210, "symmetry": "Au (∥ b)", "relative_intensity": 0, "raman_active": false, "kinetic_energy": "O 99%"}, {"frequency_cm-1": 213, "symmetry": "Ag", "relative_intensity": null, "raman_active": true, "kinetic_energy": "W 56%, O 26%, Na 18%"}, {"frequency_cm-1": 221, "symmetry": "Bu (⊥ b)", "relative_intensity": 0, "raman_active": false, "kinetic_energy": "O 96%"}, {"frequency_cm-1": 226, "symmetry": "Ag", "relative_intensity": null, "raman_active": true, "kinetic_energy": "O 86%"}, {"frequency_cm-1": 232, "symmetry": "Bg", "relative_intensity": null, "raman_active": true, "kinetic_energy": "O 98%"}, {"frequency_cm-1": 274, "symmetry": "Ag", "relative_intensity": null, "raman_active": true, "kinetic_energy": "O 91%"}, {"frequency_cm-1": 283, "symmetry": "Au (∥ b)", "relative_intensity": 0, "raman_active": false, "kinetic_energy": "O 97%"}, {"frequency_cm-1": 291, "symmetry": "Bg", "relative_intensity": null, "raman_active": true, "kinetic_energy": "O 97%"}, {"frequency_cm-1": 291, "symmetry": "Bu (⊥ b)", "relative_intensity": 0, "raman_active": false, "kinetic_energy": "O 97%"}, {"frequency_cm-1": 300, "symmetry": "Ag", "relative_intensity": null, "raman_active": true, "kinetic_energy": "O 93%"}, {"frequency_cm-1": 310, "symmetry": "Bu (⊥ b)", "relative_intensity": 9, "raman_active": false, "kinetic_energy": "O 89%"}, {"frequency_cm-1": 320, "symmetry": "Ag", "relative_intensity": null, "raman_active": true, "kinetic_energy": "O 89%"}, {"frequency_cm-1": 322, "symmetry": "Au (∥ b)", "relative_intensity": 0, "raman_active": false, "kinetic_energy": "O 99%"}, {"frequency_cm-1": 333, "symmetry": "Bg", "relative_intensity": null, "raman_active": true, "kinetic_energy": "O 100%"}, {"frequency_cm-1": 336, "symmetry": "Bu (⊥ b)", "relative_intensity": 0, "raman_active": false, "kinetic_energy": "O 91%"}, {"frequency_cm-1": 346, "symmetry": "Au (∥ b)", "relative_intensity": 0, "raman_active": false, "kinetic_energy": "O 100%"}, {"frequency_cm-1": 362, "symmetry": "Ag", "relative_intensity": null, "raman_active": true, "kinetic_energy": "O 83%, W 17%"}, {"frequency_cm-1": 371, "symmetry": "Bu (⊥ b)", "relative_intensity": 0, "raman_active": false, "kinetic_energy": "O 88%"}, {"frequency_cm-1": 374, "symmetry": "Ag", "relative_intensity": null, "raman_active": true, "kinetic_energy": "O 85%"}, {"frequency_cm-1": 404, "symmetry": "Bu (⊥ b)", "relative_intensity": 0, "raman_active": false, "kinetic_energy": "O 88%"}, {"frequency_cm-1": 432, "symmetry": "Ag", "relative_intensity": null, "raman_active": true, "kinetic_energy": "O 90%"}, {"frequency_cm-1": 535, "symmetry": "Ag", "relative_intensity": null, "raman_active": true, "kinetic_energy": "O 93%", "motion": "stretches W–O"}, {"frequency_cm-1": 544, "symmetry": "Bu (⊥ b)", "relative_intensity": 7, "raman_active": false, "kinetic_energy": "O 89%", "motion": "stretches W–O"}, {"frequency_cm-1": 564, "symmetry": "Bg", "relative_intensity": null, "raman_active": true, "kinetic_energy": "O 100%", "motion": "stretches W–O"}, {"frequency_cm-1": 580, "symmetry": "Au (∥ b)", "relative_intensity": 3, "raman_active": false, "kinetic_energy": "O 100%", "motion": "stretches W–O"}, {"frequency_cm-1": 591, "symmetry": "Bg", "relative_intensity": null, "raman_active": true, "kinetic_energy": "O 100%", "motion": "stretches W–O"}, {"frequency_cm-1": 593, "symmetry": "Bu (⊥ b)", "relative_intensity": 34, "raman_active": false, "kinetic_energy": "O 98%", "motion": "stretches W–O"}, {"frequency_cm-1": 610, "symmetry": "Au (∥ b)", "relative_intensity": 72, "raman_active": false, "kinetic_energy": "O 100%", "motion": "stretches W–O"}, {"frequency_cm-1": 667, "symmetry": "Ag", "relative_intensity": null, "raman_active": true, "kinetic_energy": "O 96%", "motion": "stretches W–O"}, {"frequency_cm-1": 801, "symmetry": "Bu (⊥ b)", "relative_intensity": 4, "raman_active": false, "kinetic_energy": "O 96%", "motion": "stretches W–O"}, {"frequency_cm-1": 814, "symmetry": "Ag", "relative_intensity": null, "raman_active": true, "kinetic_energy": "O 94%", "motion": "stretches W–O"}, {"frequency_cm-1": 832, "symmetry": "Bu (⊥ b)", "relative_intensity": 18, "raman_active": false, "kinetic_energy": "O 93%", "motion": "stretches W–O"}, {"frequency_cm-1": 929, "symmetry": "Bu (⊥ b)", "relative_intensity": 10, "raman_active": false, "kinetic_energy": "O 96%", "motion": "stretches W–O"}, {"frequency_cm-1": 931, "symmetry": "Ag", "relative_intensity": null, "raman_active": true, "kinetic_energy": "O 95%", "motion": "stretches W–O"}, {"frequency_cm-1": 968, "symmetry": "Ag", "relative_intensity": null, "raman_active": true, "kinetic_energy": "O 92%", "motion": "stretches W–O"}, {"frequency_cm-1": 973, "symmetry": "Bu (⊥ b)", "relative_intensity": 0, "raman_active": false, "kinetic_energy": "O 95%", "motion": "stretches W–O"}]}}, "structure": {"cell": {"a": 16.527, "b": 3.776, "c": 8.414, "beta": 96.15}, "sites": [["Na", "4i", 0.2877, 0, 0.8072], ["W", "4i", 0.0877, 0, 0.8704], ["W", "4i", 0.0984, 0, 0.4759], ["O", "2a", 0, 0, 0], ["O", "4i", -0.0011, 0, 0.6551], ["O", "4i", 0.1526, 0, 0.6937], ["O", "4i", 0.1722, 0, 0.0132], ["O", "4i", 0.1749, 0, 0.3499], ["O", "4i", 0.4057, 0, 0.5028], ["O", "4i", 0.4234, 0, 0.1442]], "relaxed_in": "r²SCAN", "starting_structure": "a calculated one from the Materials Project"}, "ground_state": {"method": "r²SCAN", "program": "dft", "energy_above_hull_meV_per_atom": 6, "magnetic_order": "none"}, "notes_on_the_results": {"notes": ["The mode at 138i cm⁻¹ would give the strongest line if its frequency were real. No line or strength counts as a value, since the structure is unstable.", "The Born charges, as means over directions and each element's atoms, are 1.33 for Na, 7.48 for W and −2.51 for O. A line's dipole needn't follow from the mean Born charges, since their principal values run from 1.06 to 1.65 for Na, from 4.08 to 11.07 for W and from −8.26 to −0.38 for O.", "An imaginary frequency means that in r²SCAN the crystal would distort along that vibration. Moving the atoms along the vibration at 138i cm⁻¹ would lower the space group to C2.", "The remaining notes are on the crystal's structure and ground state.", "The crystal lies 6 meV per atom above another structure of this formula, one from the Materials Project in space group P-1."]}, "run_times": {"this_property": ["r²SCAN DFPT Γ-point phonons, permittivity and Born charges with their ground state (19 atoms, 80 k-points, further k-points of its own for the field's response): 6 s on one H100 GPU."]}}